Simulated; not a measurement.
{"property": "migration barrier of a dopant or an impurity", "host": "La2O3", "host_structure": "hexagonal", "guest": "Ca", "defect": "interstitial Ca", "charge": 2, "unpaired_electrons": 0, "choice_of_charge": "Only this charge was tried. It needn't be the stable one at a given Fermi level.", "definition": "The highest point of the lowest path that was found on which the guest can travel without end in at least one direction, counted from the defect's lowest form (a form is a relaxed local minimum), at a fixed charge and spin. As for diffusion in equilibrium, the path needn't pass through that form, though a guest that starts there has to get out of it first. The guest may take a host atom's site while that atom stays beside it (within 3.3 Å for the lowest form, unless the path has a lower one, and about 4.7 Å on the way, or 0.3 Å more in the larger cell). It leaves out the energy to form the defect, and any trapping at others.", "method": "Plane-wave PAW DFT in our DFT code, on the host's r²SCAN lattice, with the supercell fixed and all atoms free. Forms were relaxed from many starts and joined by climbing-image elastic bands, in r²SCAN at 420 eV, in 90 sites with one mean-value k-point. The search then went on from its low forms and hops in 240 sites with the Γ point. In all it took 73 relaxations and 60 bands in r²SCAN. r²SCAN's barrier is from single points on the deciding structures, at 520 eV with one mean-value k-point. HSE06's adds to each of those the change from r²SCAN to HSE06 in the 90-site cell, where both relaxed the forms and the bands. HSE06 had no search of its own. The barrier has no spin polarisation. Single points at 420 eV, with the searches' k-points, then tested the lowest form and the highest saddle against r²SCAN's triplet and, if that lay under 2.5 eV above, against a start with opposite spins. Warnings about magnetism can come from those. A charged cell has a uniform background, and no correction, which would nearly cancel in a barrier. There is no zero-point, thermal, spin–orbit or added dispersion term.", "known_errors": "Against measured barriers of interstitials, r²SCAN missed 13 in covalent semiconductors, mostly silicon, by 0.11 eV on average (at worst 0.75 too low); 5 of H, Li and He in TiO₂, SnO₂ and In₂O₃ by 0.42 eV on average (at worst 1.15 too low); and 10 loosely measured ones, most in nitrides, by 0.43 eV on average (at worst 1.15 too low). HSE06 did about as well. None was of a halogen or in HfO₂, ZrO₂ or Al₂O₃, and a measured barrier can include trapping or be along a harder direction. The search can miss a lower form or path. A second one, with other random starts and twice the effort, moved 3 of 97 barriers by over 0.1 eV. VASP, on the same structures, came within 0.02 eV of 18 r²SCAN barriers of closed-shell defects in hosts with a gap, on average, and 0.11 at worst.", "migration_barrier_eV": {"r2SCAN": 1.44, "HSE06": 1.32}, "r2SCAN_barrier_is_for_travel": "within the (0 0 1) plane", "directions": {"about": "These are r²SCAN's as relaxed, and those by extent count from form A. Directions and planes are in the conventional cell, and stand for their equivalents, which together may span more dimensions than one path does. All but the lowest had a lighter search, and so are upper bounds.", "r2SCAN_barriers_by_extent_of_travel_eV": {"within the (0 0 1) plane": 1.43, "in all three dimensions": 2.58}}, "path": {"about": "Structures and energies here are r²SCAN's as relaxed, before the final single points, and energies count from form A. A letter stands for all of a form's copies by symmetry, and a hop may be taken either way. Up to five of the lowest forms are listed, with those on the path. Other atoms than those named may lie well off their sites.", "forms": {"A": {"r2SCAN_energy_eV": 0.0, "is": "Ca between the sites. Nearest to the guest are 6 O at 2.35 to 2.37 Å."}, "B": {"r2SCAN_energy_eV": 1.28, "is": "Ca 1.0 Å from a site of La, with a displaced La atom 3.0 Å from it. Nearest to the guest are 5 O at 2.18 to 2.45 Å and 1 O at 2.71 Å."}, "C": {"r2SCAN_energy_eV": 1.29, "is": "Ca 0.8 Å from a site of La, with a displaced La atom 2.9 Å from it. Nearest to the guest are 5 O at 2.16 to 2.65 Å."}, "D": {"r2SCAN_energy_eV": 2.18, "is": "Ca between the sites. Nearest to the guest are 5 O at 2.22 to 2.44 Å and 1 La at 2.65 Å."}}, "hops": [{"hop": 1, "between": ["A", "A"], "largest_moves": "Ca by 3.9 Å", "r2SCAN_energies_along_it_eV": [0.0, 0.1, 0.26, 0.66, 1.23, 1.43, 1.27, 0.72, 0.22, 0.11, 0.0], "is_the_highest": true}], "a_sequence_of_hops_that_repeats": [1], "at_the_highest_saddle": "Nearest to the guest are 2 O at 2.17 Å and 4 O at 2.56 to 2.57 Å."}, "r2SCAN_as_relaxed_by_sites_in_the_supercell_eV": {"90": 1.57, "240": 1.43, "90, for the larger cell's form and saddle": 1.57}, "structures": {"about": "The cells are the host's r²SCAN ones. The atoms are those within 4.5 Å of the guest, in Å from it, as r²SCAN relaxed them. The saddle needn't lie beside the lowest form.", "space_group": "P-3m1 (164)", "conventional_cell_ang": [[3.936, 0.0, 0.0], [-1.968, 3.408, 0.0], [0.0, 0.0, 6.124]], "supercell_ang": [[15.743, 0.0, 0.0], [-7.872, 13.634, 0.0], [0.0, 0.0, 18.372]], "lowest_form": ["Ca 0.00 0.00 0.00", "O 0.00 2.18 0.89", "O 1.89 -1.09 0.89", "O -1.89 -1.09 0.89", "O 1.88 1.08 -0.94", "O -1.88 1.08 -0.94", "O 0.00 -2.17 -0.94", "La 2.13 1.23 1.70", "La -2.13 1.23 1.69", "La 0.00 -2.46 1.69", "La 0.00 2.44 -1.76", "La 2.11 -1.22 -1.76", "La -2.11 -1.22 -1.76", "O 0.00 0.00 3.05", "O 0.00 0.00 -3.14"], "highest_saddle": ["Ca 0.00 0.00 0.00", "O -0.87 -0.50 -1.92", "O 0.88 0.51 1.92", "O -2.42 0.43 0.74", "O -0.84 -2.31 0.74", "O 0.84 2.31 -0.74", "O 2.42 -0.43 -0.74", "La -1.21 -0.70 2.46", "La 1.21 0.70 -2.46", "La -3.00 0.57 -1.68", "La -1.01 -2.88 -1.68", "La 1.01 2.88 1.68", "La 3.00 -0.57 1.67", "O -1.32 1.83 3.26", "O -0.92 2.06 -3.26", "O 0.92 -2.06 3.26", "O 1.32 -1.83 -3.26", "O -2.94 2.79 -0.92", "O 0.95 -3.94 -0.92", "O -0.94 3.94 0.92", "O 2.95 -2.79 0.92", "La -2.90 2.75 1.54", "La 0.93 -3.89 1.54", "La -0.93 3.89 -1.54", "La 2.90 -2.75 -1.54"]}, "warnings_in_any_run_including_those_set_aside": {"cutoff_below_recommended": "The cutoff of 420 eV is below the recommended 500 eV.", "neb_end_point": "The first end point is at least 1.571 eV higher than another geometry on the same side of the energy maximum, so the barrier from this end point is underestimated."}, "run_times": ["a first look at one charge, with several r²SCAN relaxations side by side, in our DFT code (91 atoms): 322 s on 16 vCPUs (AMD EPYC).", "a stretch of the search, which is many r²SCAN relaxations and elastic bands, in our DFT code, 3 runs (91 to 241 atoms): 2,911 to 6,464 s each on 16 vCPUs (AMD EPYC).", "r²SCAN single point, in our DFT code, 2 runs (91 atoms): 46 to 49 s each on 16 vCPUs (AMD EPYC).", "r²SCAN single point, at the higher cutoff and on the finer mesh, in our DFT code, 3 runs (241 atoms): 141 to 172 s each on 16 vCPUs (AMD EPYC).", "relaxations in r²SCAN and then in HSE06, in our DFT code (91 atoms): 114 s on 16 vCPUs (AMD EPYC).", "elastic bands in r²SCAN and then in HSE06, with their ends' relaxations, in our DFT code, 2 runs (91 atoms): 873 to 1,094 s each on 16 vCPUs (AMD EPYC).", "HSE06 single point, in our DFT code (91 atoms): 59 s on 16 vCPUs (AMD EPYC).", "r²SCAN single points that test a closed shell against spin-polarised states, in our DFT code, 3 runs (91 to 241 atoms): 99 to 370 s each on 16 vCPUs (AMD EPYC)."]}